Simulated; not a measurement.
{"formula": "KLiSO4", "space_group": "P31c", "property": "spin–orbit splittings at the band edges", "method": {"name": "r²SCAN with spin–orbit coupling", "program": "dft", "known_error": "In our tests on 11 semiconductors with no atom heavier than tellurium, r²SCAN's split-off energies were typically 5% under the measured ones (in Carrier and Wei, arXiv:cond-mat/0403409), while its gaps are usually too narrow, and its spin splittings have had only one test against measurement (Sakano et al., arXiv:1205.3005)."}, "notes": ["The bands, and so the gap, were made self-consistent with spin–orbit coupling, with no atom moved.", "The remaining notes are on the crystal's structure and ground state.", "The gap in r²SCAN is typically 20 to 30% too narrow, by our tests."], "values": {"r²SCAN_gap_without_the_coupling_eV": 6.11, "r²SCAN_gap_with_the_coupling_eV": 6.1, "valence_top_at": "Γ", "conduction_bottom_at": "Γ", "valence_spin_splitting_meV": 0, "valence_spin_splitting_coefficient_α_eV_Å": "under 0.05", "conduction_spin_splitting_meV": 0, "conduction_spin_splitting_coefficient_α_eV_Å": "under 0.05"}, "structure": {"cell": {"a": 5.11, "c": 8.706}, "sites": [["K", "2a", 0, 0, 0], ["Li", "2b", "1/3", "2/3", 0.1872], ["S", "2b", "1/3", "2/3", 0.7984], ["O", "2b", "1/3", "2/3", 0.9685], ["O", "6c", 0.0575, 0.3945, 0.7432]], "relaxed_in": "r²SCAN", "starting_structure": "a calculated one from the Materials Project"}, "ground_state": {"method": "r²SCAN", "program": "dft", "energy_above_hull_meV_per_atom": 0, "magnetic_order": "none"}, "notes_on_the_results": {"notes": ["Without the coupling, neither edge is a threefold level that lies clear of the other bands, so no split-off energy is given.", "Spins at the valence edge: the band's two branches lie within 1 meV of each other. Near Γ they have no splitting that is linear in k, or one with a coefficient under 0.05 eV Å.", "Spins at the conduction edge: the band's two branches lie within 1 meV of each other. Near Γ they have no splitting that is linear in k, or one with a coefficient under 0.05 eV Å."]}, "run_times": {"this_property": ["r²SCAN+SOC single point with band energies (14 atoms, 48 k-points, with a search for the band edges over many further k-points): 33 s on 16 vCPUs (AMD EPYC)."]}}